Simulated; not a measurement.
{"material": "amorphous Hf₆₈Lu₃₂ oxynitride with 50% N", "nominal_atomic_percent": {"Hf": 27.51, "Lu": 12.94, "N": 29.77, "O": 29.77}, "how_its_cells_were_made": "The learned potential PET-MAD-S 1.6 cooled 6 melts of about 100 atoms (starting temperature 4300 to 4500 K) at 96 to 890 K/ps, with its pressure corrected to DFT's, to 45% of their starting temperature, and then to 300 K in a few ps. VASP, in r²SCAN+rVV10 without spin, then relaxed each glass's atoms and volume at 0 K. Springs kept the hot anions from pairing. So fast a quench leaves more disorder than a real glass has, and the composition may really crystallise or unmix.", "cell": "Number 2 of 6. One cell's values scatter about the glass's.", "atoms_in_the_cell": {"Hf": 28, "Lu": 13, "N": 31, "O": 29}, "structure": {"method": "A learned potential's quench, last relaxed in r²SCAN+rVV10 by our DFT code.", "cubic_cell_side_angstrom": 11.257, "positions_angstrom": {"Hf": [[3.18, 5.44, 1.65], [3.12, 4.28, 9.3], [5.81, 1.66, 8.51], [2.2, 2.48, 0.86], [2.84, 0.98, 8.83], [8.19, 8.26, 4.43], [6.49, 9.97, 7.54], [7.18, 2.17, 5.65], [11.25, 5.16, 7.13], [5.8, 10.47, 4.56], [9.48, 0.78, 8.31], [8.23, 10.7, 2.16], [0.19, 10.41, 2.68], [5.88, 8.59, 1.08], [3.34, 11.16, 2.26], [0.04, 4.87, 1.13], [0.41, 6.95, 9.66], [8.14, 3.83, 8.83], [4.4, 7.4, 6.37], [0.79, 1.33, 6.45], [9.76, 8.56, 7.51], [3.96, 1.59, 5.57], [0.33, 2.94, 9.41], [9.35, 11.17, 5.16], [0.41, 2.02, 3.41], [3.49, 7.92, 3.63], [5.85, 5.13, 10.54], [4.98, 4.38, 6.85]], "Lu": [[9.42, 5.22, 4.39], [5.91, 2.28, 0.74], [8.21, 9.49, 10.21], [0.46, 7.65, 5.38], [2.39, 4.62, 4.74], [2.16, 8.52, 0.88], [7.62, 6.53, 7.42], [6.06, 5.09, 3.82], [8.43, 2.65, 2.78], [9.63, 1.51, 0.21], [8.47, 6.68, 1.28], [4.07, 9.47, 9.7], [0.41, 10.21, 10.01]], "N": [[1.54, 0.86, 2.02], [0.2, 7.22, 7.58], [6.51, 3.15, 10.04], [8.94, 1.5, 6.47], [8.06, 8.9, 1.05], [0.42, 0.91, 8.55], [4.2, 0.38, 4.0], [1.09, 4.99, 9.14], [9.29, 7.34, 5.83], [0.06, 3.04, 0.28], [4.74, 0.13, 9.04], [9.51, 2.52, 9.41], [4.08, 2.76, 8.02], [1.78, 3.97, 2.31], [4.99, 3.32, 5.12], [2.27, 2.54, 10.03], [5.98, 6.06, 6.13], [5.04, 8.56, 4.67], [7.53, 9.83, 5.68], [5.77, 0.71, 6.39], [7.88, 8.53, 8.24], [9.64, 9.55, 3.62], [2.06, 9.37, 2.95], [7.67, 1.11, 1.08], [7.8, 6.55, 3.37], [0.36, 5.56, 5.15], [3.84, 5.79, 3.57], [4.86, 8.72, 7.75], [0.11, 0.41, 4.73], [10.05, 0.82, 2.33], [3.96, 4.42, 0.03]], "O": [[0.52, 3.21, 7.21], [2.39, 10.8, 10.14], [6.42, 6.58, 0.62], [7.53, 0.09, 8.75], [1.52, 6.43, 1.01], [6.33, 10.02, 2.66], [6.04, 9.1, 10.48], [3.23, 5.35, 6.69], [3.99, 1.51, 1.17], [1.9, 8.23, 9.99], [10.21, 10.39, 6.97], [0.28, 9.65, 0.81], [4.82, 5.46, 8.89], [7.7, 0.87, 4.04], [6.59, 3.75, 2.05], [10.29, 8.57, 9.55], [6.85, 3.31, 7.35], [10.35, 6.19, 11.11], [9.64, 4.94, 2.18], [1.93, 2.46, 4.98], [7.6, 5.64, 9.46], [9.71, 11.07, 10.27], [4.01, 7.45, 1.56], [2.59, 0.58, 6.82], [10.21, 3.19, 3.94], [4.06, 9.81, 0.85], [2.54, 7.66, 5.39], [9.26, 4.93, 7.36], [7.75, 3.8, 4.55]]}}, "density": {"method": "The volume that VASP's r²SCAN+rVV10 gave after the learned potential's quench.", "known_error": "It was 4% from the measured density (root mean square) in 45 oxide glasses and dense films.", "g_per_cm3": 9.51}, "thermal_conductivity": {"method": "Calculated by the harmonic theory of Allen and Feldman, in r²SCAN+rVV10 without spin, by our plane-wave PAW DFT code. That relaxed the cell's atoms again at its volume, to 0.003 eV/Å, and found its force constants by perturbation theory, at 500 eV and Γ. They were interpolated to 4×4×4 wavevectors, with the long-ranged forces of the Born charges. A mode's diffusivity sums its couplings to the others by the heat flux, and we gave that sum's delta function a Gaussian's standard deviation of 1 meV, which is four spacings of the lower half of the modes. The modes have Bose–Einstein statistics, and the structure is frozen at every temperature. Anharmonicity, the long free paths of sound waves, any electrons' heat and a film's interfaces are left out.", "known_error": "It usually reads low, and it failed its check on films. For about 55 bulk oxide glasses at room temperature, it gave a median 0.8 of the measured value, and 0.65 to 1.1 for eight in ten. About a quarter of those were measured as diffusivities, which we multiplied by our own heat capacities. For 19 oxide and nitride films the median was 0.8 too, but that range was 0.5 to 1.6, and it predicted the changes between one laboratory's films no better than assuming none. In–Zn and In–Ga–Zn oxides read 0.45 to 0.75, and no oxide of Hf or Zr could be checked. Other temperatures are nearly unchecked, and the cold values can be much lower still, as Si₃N₄'s was at 100 K.", "at_300_k_w_per_m_k": 0.706, "along_x_y_and_z_at_300_k_w_per_m_k": [0.721, 0.708, 0.689], "by_temperature_w_per_m_k": {"100 K": 0.395, "150 K": 0.508, "200 K": 0.595, "250 K": 0.66, "300 K": 0.706, "400 K": 0.764, "500 K": 0.797, "600 K": 0.816}}, "dielectric_response": {"method": "Perturbation theory in r²SCAN+rVV10 by our DFT code, on a shifted 2×2×2 mesh, with the ions' part from the harmonic modes at Γ. One soft mode can dominate that part in a cell.", "known_error": "These weren't themselves checked against measurements. In 356 oxide cells both constants were a median 2% above those of a method in VASP, whose static constant erred by about 25% against measured oxides. That one was 1.6 to 1.8 times too high for five of nine films with much La or Zr, and only 0.4 to 0.6 of the four highest measured constants, those of Nb₂O₅, SrTa₂O₆, LaLuO₃ and a bismuth borate.", "electronic_dielectric_constant": 5.55, "static_dielectric_constant": 21.0, "mean_born_charges_e": {"Hf": 4.55, "Lu": 3.65, "N": -3.21, "O": -2.6}}, "notes_on_the_results": {"remarks": ["1 of the 6 melts showed Bragg peaks at first, and ended amorphous only when cooled again, faster."]}, "run_times": ["r²SCAN+rVV10 relaxation, perturbation theory with a field and Allen–Feldman sums in our DFT code (101 atoms): 1,169 s on 16 vCPUs (AMD EPYC)."]}